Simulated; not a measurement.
{"formula": "SrCaCuGe3", "space_group": "Fmmm", "property": "optical response and colour of a metal", "method": {"name": "r²SCAN", "program": "dft", "known_error": "In our tests on 21 metals, its reflectance near 633 nm missed the measured one by 4 percentage points in the median, but by 19 to 28 in copper, TiN and AuAl₂, and in an earlier test by 38 in VN."}, "notes": ["The spectrum is that of independent particles, without local fields or spin–orbit coupling. The free electrons' damping isn't calculated, but taken as 0.1 eV. The transitions between bands are smeared by 0.1 eV, and their lifetimes, which would smooth peaks and dips, are left out.", "A reflectance is a flat surface's at normal incidence, and the colour is that of its mirror reflection in daylight. They and ε are means over polarisations. The film is free-standing and has that mean ε, and the sunlight is AM1.5G. The sphere is far smaller than the wavelength, and a value for a range is a mean over photon energy.", "The lowest plasmon is taken as the first energy at which ε₁ rises through zero with an ε₂ under 2, or under 5 if that zero is sharp. The strongest peak of energy loss can lie far higher. Over 8 eV ε₁ often grazes zero, so the plasmon can be many eV wide, and another zero could have counted. Its energy hasn't been tested against measurement."], "structure": {"cell": {"a": 8.367, "b": 9.033, "c": 14.417}, "sites": [["Sr", "8h", 0, 0.245, 0], ["Ca", "8f", 0.25, 0.25, 0.25], ["Cu", "8i", 0, 0, 0.3334], ["Ge", "8i", 0, 0, 0.1726], ["Ge", "16n", 0.2441, 0, 0.4135]], "relaxed_in": "r²SCAN", "starting_structure": "a calculated one from the Open Quantum Materials Database"}, "values": {"unscreened_plasma_energy_of_free_electrons_eV": 1.99, "least_unscreened_plasma_energy_over_polarisations_eV": 1.5, "polarisation_of_plasmon_and_onset": "along c", "lowest_plasmon_eV": 13.37, "interband_onset_eV": null, "reflectance_percent": {"450 nm": 47, "550 nm": 45, "633 nm": 43, "650 nm": 42}, "permittivity_at_633_nm": {"ε1": 13, "ε2": 18}, "interband_ε2": {"0.5 eV": 18, "0.75 eV": 20, "1 eV": 11, "1.25 eV": 11, "1.5 eV": 11, "2 eV": 19, "3 eV": 13, "5 eV": 7.0}, "colour_CIELAB": {"L*": 73, "a*": -1, "b*": -2, "C*": 3}, "sunlight_absorbed_by_an_opaque_piece_percent": 57, "daylight_through_a_10_nm_film_percent": 23, "width_of_hyperbolic_range_eV": 0.0, "absorption_of_a_small_sphere_in_water_um2_per_um3": {"400 to 700 nm": 11, "700 to 1350 nm": 5.7}, "mean_interband_ε2_from_800_to_2500_nm": 14}, "ground_state": {"method": "r²SCAN", "program": "dft", "energy_above_hull_meV_per_atom": 1, "magnetic_order": "none"}, "notes_on_the_results": {"notes": ["The free electrons' plasma energy is 1.99 eV (2.0 along a, 1.5 along b and 2.4 along c). The plasmon is given for light polarised along c, where the crystal conducts best. That polarisation's ε₁ first rises through zero at 0.47 eV, but with an ε₂ of 26 that is too damped to count as a plasmon. The lowest zero that is sharp, or has little loss, is the plasmon at 13.37 eV.", "Up to 8 eV, the mean ε₂ of the transitions between bands has a local peak of 19 at 2.2 eV. For light polarised along c, the ε₂ of the transitions between bands is already over 1 at 0.3 eV, the lowest energy that is looked at, so no onset is given. A clear window, in which it stays under 1 just above the plasmon, is looked for only where the plasmon lies under 5 eV.", "At 633 nm, by axis, ε is 15 + 23i along a, 6.2 + 4.1i along b and 18 + 27i along c. Depending on the polarisation, it reflects 51% along a, 23% along b and 54% along c, a contrast of 30 points by the unrounded values.", "Between 0.5 and 5 eV, a small sphere of it in water absorbs with its most prominent peak at 1.44 eV, where its cross-section for each volume is 6.9 μm² per μm³ and ε is 2.1 + 6.2i for the polarisation that absorbs most. By 5 eV that cross-section has risen further, to 65. The sphere's plasmon needs ε₁ near −3.5 and a small ε₂.", "From 2.44 eV to 6.74 eV, ε₁ is negative for one polarisation and positive for another, and that is the widest of several such stretches. But to count as hyperbolic it has to be larger in size than ε₂ in both, and no such range is 0.05 eV wide. Within that stretch it comes nearest at 3.96 eV, where ε is −3.8 + 11i along a, 4.6 + 9.2i along b and −2.7 + 11i along c."]}, "run_times": {"this_property": ["r²SCAN single point with independent-particle optics (12 atoms, 243 k-points, 179 bands, k·p interpolation between the k-points): 3.6 min on 4 vCPUs (AMD EPYC)."]}}